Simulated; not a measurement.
{"formula": "Ca4BiSbO", "space_group": "I4mm", "property": "surface energy and band edges", "of": {"face": "(1 1 0)", "termination": "half a plane of Ca, with Ca2BiSbO at 1.66 Å beneath it as cut"}, "method": {"name": "r²SCAN+rVV10 on a slab, with HSE06 for the band edges that are marked so", "program": "dft", "known_error": "In our tests on ten faces, ionisation energies were on average 0.4 eV off in HSE06 and 0.8 in r²SCAN, and up to 1.1 and 1.7 too low (MgO), and seven faces' affinities 0.3 and 0.4 eV off on average, and up to 0.9 and 1.2; the surface energy is untested."}, "notes": ["The cut leaves half of one plane on each side, and a face that ends in a whole plane can have very different values.", "The cut breaks 7.4 Ca–Bi (3.31 to 3.35 Å), 7.4 Ca–Sb (3.25 to 3.33 Å) and 3.7 Ca–O (2.35 Å) bonds per nm², for the two new faces together.", "The slab is bare and stoichiometric. A learned potential (PET-OMat) chose its cut and starting positions, from which r²SCAN+rVV10 relaxed it, with its middle held. A reconstruction may have been missed.", "The remaining notes are on the crystal's structure and ground state.", "Without spin–orbit coupling, the gap in r²SCAN+rVV10 of a compound of Pb, Bi or Po can be far wider than the real one, as it is in PbTe and Bi₂Te₃.", "With spin–orbit coupling a gap in r²SCAN+rVV10 is usually too narrow, so it needn't be nearer the real one than the gap without."], "values": {"surface_energy_J_per_m2": 0.88, "ionisation_energy_eV": 2.67, "electron_affinity_eV": 1.46, "ionisation_energy_hse06_eV": 2.73, "electron_affinity_hse06_eV": 1.23, "gap_at_face_eV": 1.21, "tensile_surface_stress_averaged_over_directions_N_per_m": 0.3, "outer_atoms_move_out_from_slab_middle_A": {"Ca": -0.26}}, "structure": {"cell": {"a": 4.687, "c": 16.396}, "sites": [["Ca", "2a", 0, 0, 0], ["Ca", "2a", 0, 0, 0.3306], ["Ca", "4b", 0, 0.5, 0.1594], ["Bi", "2a", 0, 0, 0.8015], ["Sb", "2a", 0, 0, 0.5223], ["O", "2a", 0, 0, 0.1531]], "relaxed_in": "r²SCAN+rVV10", "starting_structure": "a calculated one from the Alexandria database", "slab": {"atoms": 42, "thickness_A": 19.9, "surface_cell": {"a": 6.63, "b": 8.84, "gamma": 112.0}}}, "ground_state": {"method": "r²SCAN+rVV10", "program": "dft", "energy_above_hull_meV_per_atom": 0, "magnetic_order": "none"}, "notes_on_the_results": {"notes": ["The values leave out spin–orbit coupling, which takes the crystal's gap from 1.21 to 0.82 eV, and can move both band edges."]}, "run_times": {"this_property": ["The learned potential PET-OMat, first guess at the structure, which DFT may not use (7 atoms): 10 s on 4 vCPUs (AMD EPYC).", "The learned potential PET-OMat, screening and relaxations of candidate slabs, 4 runs (at most 128 atoms): from 46 s (1 face) to 3.5 min (13 faces) on 16 vCPUs (AMD EPYC), summing to 6.6 min.", "r²SCAN+rVV10 single point, 9 runs: from 10 s (7 atoms, 75 k-points) to 31 s (28 atoms, 4 k-points, cell with vacuum) on 4 vCPUs (AMD EPYC), summing to 3.4 min.", "r²SCAN+rVV10 single point, 12 runs: from 13 s (21 atoms, 15 k-points, cell with vacuum) to 4.8 min (70 atoms, 48 k-points, cell with vacuum) on 16 vCPUs (AMD EPYC), summing to 13 min.", "r²SCAN+rVV10 relaxation in a fixed cell, 7 runs (cell with vacuum): from 16 s (21 atoms, 8 k-points, 5 steps) to 2.3 min (70 atoms, 10 k-points, 8 steps) on 16 vCPUs, summing to 6.7 min.", "r²SCAN+rVV10 single point with band energies, 3 runs (cell with vacuum): from 84 s (42 atoms, 12 k-points, bands at 20 k-points) to 3.8 min (70 atoms, 12 k-points, bands at 18 k-points) on 16 vCPUs (AMD EPYC), summing to 6.7 min.", "r²SCAN+rVV10 single point with band energies, 2 runs (7 atoms, bands at 1 k-point): 8 s (75 k-points) and 10 s (147 k-points) on 4 vCPUs (AMD EPYC).", "HSE06 single point with band energies (7 atoms, 147 k-points, bands at 3 k-points): 30 s on 16 vCPUs (AMD EPYC).", "HSE06 single point, 3 runs (cell with vacuum): from 34 s (28 atoms, 4 k-points) to 2.1 min (42 atoms, 4 k-points) on 16 vCPUs (AMD EPYC), summing to 3.3 min.", "Together these used 10 vCPU-hours.", "These runs were for 5 cuts of its faces together."]}}